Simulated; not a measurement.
{"formula": "CaGa", "space_group": "Cmcm", "property": "pair of antisites", "of": {"defect": "Ca and Ga on each other's sites", "charge": 0}, "method": {"name": "r²SCAN supercell, relaxed in a fixed cell", "program": "dft", "known_error": "It wasn't checked against measurement; in our tests larger cells changed it by up to 0.52 eV, and may change it by more where the two atoms aren't neighbours or leave their sites."}, "notes": ["Two nearby atoms of unlike elements, from among Ca and Ga, were exchanged in a supercell of 48 atoms that repeats every 11.5 Å, and all atoms were relaxed in the fixed cell."], "caution": "The crystal's structure or ground state is in some doubt; see the notes after the results.", "structure": {"cell": {"a": 4.11, "b": 11.474, "c": 4.366}, "sites": [["Ca", "4c", 0, 0.1455, 0.25], ["Ga", "4c", 0, 0.4335, 0.25]], "relaxed_in": "r²SCAN", "starting_structure": "a calculated one from the Materials Project"}, "values": {"energy_to_exchange_two_nearby_atoms_eV": 2.29}, "ground_state": {"method": "r²SCAN", "program": "dft", "energy_above_hull_meV_per_atom": 0, "magnetic_order": "none"}, "notes_on_the_results": {"notes": ["The cheapest pair that stays exchanged is Ca–Ga (3.30 Å), whose exchange takes 2.29 eV.", "The mean distance to the atoms that were nearest to each site goes from 3.17 to 2.78 Å with Ga on Ca's site (1 Ca and 6 Ga, which end at 2.59 to 3.09 Å) and from 2.66 to 3.31 Å with Ca on Ga's site (2 Ga). The distances that shorten by 0.4 Å or more, to under 3.6 Å, are 2 Ga–Ga from 3.18 to 2.59 Å, 2 Ca–Ga from 3.99 to 3.24 Å and 2 Ga–Ga from 4.11 to 3.31 Å. In all, 1 Ga and 1 Ca move by 1.0 to 1.2 Å.", "One Ca lies 6.6 Å away, about as far as the supercell reaches, yet its bond to one Ga, which is 4.1 Å from the defect, goes from 3.18 to 3.32 Å. So the distortion may be that of the defect and its copies together, and a lone one's may differ. A learned potential (PET-OMat) gave DFT its first guess, and found no other low minimum by pushing the atoms around this pair, leaving aside any in which it goes back. Ca–Ga (3.13 Å) and Ca–Ga (3.18 Å) don't count, since on relaxing one of the two atoms goes back to its own site.", "The remaining notes are on the crystal's structure and ground state.", "Learned potentials relaxed some other structures of this formula and put them higher, and DFT didn't calculate them, so one may still be lower."]}, "run_times": {"this_property": ["The learned potential PET-OMat, relaxations of a supercell with an antisite pair (48 atoms, 3 defect positions): 38 s on 16 vCPUs (AMD EPYC).", "r²SCAN relaxation in a fixed cell, 4 runs (48 atoms, 16 k-points): from 32 s (5 steps) to 2.0 min (12 steps) on 16 vCPUs (AMD EPYC), summing to 5.0 min.", "r²SCAN single point, 2 runs (4 atoms): 6 s (192 k-points) and 18 s (1,500 k-points) on 4 vCPUs (AMD EPYC).", "r²SCAN single point (48 atoms, 5×5×5 k-mesh): 95 s on 16 vCPUs (AMD EPYC).", "Together these used 1.9 vCPU-hours.", "Its runs, timed or not, include those on the perfect crystal."]}}